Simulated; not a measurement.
{"formula": "SrCu2ZnGa", "space_group": "Imm2", "property": "Bader charges", "method": {"name": "r²SCAN, with Bader's analysis of the density", "program": "our DFT code", "known_error": "In our tests on over 100 crystals, our DFT code's and VASP's mean charges of an element differed by 0.01 e in the median, and by about 0.3 e at most, in perchlorates, where our DFT code's match a calculation with all the electrons."}, "notes": ["Sites are numbered by element in the order of the structure's list, and are given only where an element's atoms differ by 0.05 e or more.", "A Bader charge is not an oxidation state: in a salt it's usually smaller, and in an alloy it also counts how the atoms share the space.", "Our own script averages the atoms' charges, and gives any maximum of the density on a bond between two like atoms of a non-metal or metalloid to those atoms.", "Electrons between the atoms, as in an electride, count as an atom's unless the density has a maximum there."], "structure": {"cell": {"a": 4.239, "b": 4.322, "c": 10.241}, "sites": [["Sr", "2a", 0, 0, 0], ["Cu", "2a", 0, 0, 0.3748], ["Cu", "2b", 0, 0.5, 0.2538], ["Zn", "2a", 0, 0, 0.6223], ["Ga", "2b", 0, 0.5, 0.7556]], "relaxed_in": "r²SCAN", "starting_structure": "a calculated one from the Alexandria database"}, "values": {"mean_charges_e": {"Sr": 1.38, "Cu": -0.41, "Zn": -0.32, "Ga": -0.23}, "charges_of_unlike_sites_e": {"Cu1": -0.53, "Cu2": -0.3}, "mean_basin_volumes_Å3": {"Sr": 18.6, "Cu": 18.1, "Zn": 19.2, "Ga": 19.8}}, "ground_state": {"method": "r²SCAN", "program": "our DFT code", "energy_above_hull_meV_per_atom": 92, "magnetic_order": "none"}, "run_times": {"this_property": ["Our DFT code, r²SCAN single point with Bader charges (5 atoms, 960 k-points): 36 s on 4 vCPUs (AMD EPYC)."]}}